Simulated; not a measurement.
{"material": "Rh(111) on SrSnO₃(001) (orthorhombic perovskite structure)", "family": "metal films on oxides and halides", "design": {"metal": "Rh(111)", "substrate": "SrSnO3(001)"}, "interface": "Rh(111) on SrSnO₃(001) (orthorhombic perovskite structure)", "metal_structure": "fcc", "model": "A clean film on a clean face, at 0 K. It is strained to a common cell with at least six of its atoms to a layer, and never to a smaller one or a multiple of that, even where the two lattices match, so it usually meets the face at many different sites. The work of adhesion is the work to part them, or twice the metal's surface energy if that is less. The contact angle follows from it by the Young–Dupré equation.", "method": "r²SCAN+rVV10 with PAW at 450 eV, in the DFT code. The learned potential PET-MAD searched for the face's reconstruction and the film's placing, and DFT relaxed the lowest that it found, with the ceramic's lower half held and the film's outer layers rigid. There is no dipole correction. Each material's crystal and surface energy, and an insulator's band edges, were calculated once beforehand, and aren't among this design's timed runs.", "check_against_measurements": {"summary": "The work of adhesion was compared with published wetting, mostly read at second hand (Harding 1970, Ogino 1973, Li 1992, Gladkikh 2015, and others). Nearly all is of liquid drops, whose works were divided by 0.78, the median ratio of the liquids' measured tensions to the calculated surface energies. On 46 pairs, changes were 0.73 J/m² off, against 0.84 for predicting none, but changes of substrate alone were no better than predicting none, and Fe, Co and Ni on silica came out about 1 J/m² too low. So the least change is supported only for a change of metal. A single contact angle, fitted to all pairs, does better, at 0.60. Pairs that reacted in the laboratory were left out, though some are allowed here, such as Ti on MgO. The angle was not scored, and the height and the barrier are unchecked. Three pairs that were found later, on Y₂O₃ and BaTiO₃, were missed by 0.4 to 0.6 J/m², and leave those figures nearly as they are. Only 16 of the listed crystals were compared, so the rest are unchecked, as are films of Sb, Bi and compounds.", "properties": {"work of adhesion": {"bar": "missed, with an error in a change of 0.73 J/m² where at most 0.45 was allowed, and 73% of signs right where 80% were needed", "least_change_taken_as_resolved": "0.8 J/m²"}}, "failed": {"a work of adhesion's change between two substrates": "an error in a change of 0.68 J/m², against a bar of 0.45 and 0.60 for predicting no change"}}, "warnings": ["A barrier below about 1 eV may be no barrier at all, since r²SCAN's Fermi level stops near its own conduction edge, which lies up to 0.8 eV below HSE06's."], "caution": "Some of these results are doubtful; see the notes after them.", "work_of_adhesion_J_per_m2": 1.93, "work_to_part_J_per_m2": 1.93, "work_to_part_before_sides_relax_J_per_m2": 3.25, "work_to_part_by_PET_MAD_J_per_m2": 1.47, "contact_angle_degrees": 106, "metal_surface_energy_J_per_m2": 2.67, "ceramic_surface_energy_mean_of_both_faces_J_per_m2": 1.62, "first_layer_above_highest_ceramic_atom_angstrom": 1.45, "first_layer_to_nearest_ceramic_atom": {"Rh–O": {"least_angstrom": 1.98, "mean_angstrom": 2.44}, "Rh–Sr": {"least_angstrom": 3.1, "mean_angstrom": 3.51}, "Rh–Sn": {"least_angstrom": 2.63, "mean_angstrom": 3.32}}, "in_the_top_angstrom_of_a_cell_of_the_bare_face": "3 O and 2 Sr", "area_angstrom2": 92.2, "film_principal_strains": [0.0548, -0.0626], "angle_as_laid_between_film_shortest_in_plane_bond_and_face_shortest_repeat_degrees": 25.2, "k_mesh": [3, 2, 1], "electron_barrier_with_HSE06_edges_eV": 0.53, "ceramic_HSE06_gap_on_its_mesh_eV": 3.64, "barrier_range_over_the_middle_atoms_eV": 0.45, "barrier_definition": "The bulk's HSE06 conduction edge, lined up on the electrostatic potential at the slab's middle atoms, less the slab's r²SCAN+rVV10 Fermi level. The range is the span of those atoms' line-ups. That span is between single sites of a thin, relaxed slab, and isn't the mean's error. In 173 test designs the innermost atoms alone moved the mean by at most about 0.25 eV.", "bulk_HSE06_and_r2SCAN_edges_seconds_on_16_CPUs": 79, "crystals": ["SrSnO₃ is indexed in Pnma, with a = 5.713 Å, b = 8.066 Å, c = 5.703 Å, as DFT relaxed it. It started from the Crystallography Open Database's entry 9014162, which PET-MAD relaxed first."], "structure_relaxed_by_PET_MAD": {"cell_angstrom": [[0.0, 8.066, 0.0], [-11.426, 0.0, 0.0], [0.0, 0.0, 29.95]], "elements": ["O", "O", "O", "O", "O", "O", "Sr", "Sr", "Sn", "Sn", "Sn", "Sn", "Sr", "Sr", "O", "O", "O", "O", "O", "O", "O", "O", "O", "O", "O", "O", "Sr", "Sr", "Sn", "Sn", "Sn", "Sn", "Sr", "Sr", "O", "O", "O", "O", "O", "O", "O", "O", "O", "O", "O", "O", "Sr", "Sr", "Sn", "Sn", "Sn", "Sn", "Sr", "Sr", "O", "O", "O", "O", "O", "O", "O", "O", "O", "O", "O", "O", "Sr", "Sr", "Sn", "Sn", "Sn", "Sn", "Sr", "Sr", "O", "O", "O", "O", "O", "O", "Rh", "Rh", "Rh", "Rh", "Rh", "Rh", "Rh", "Rh", "Rh", "Rh", "Rh", "Rh", "Rh", "Rh", "Rh", "Rh", "Rh", "Rh", "Rh", "Rh", "Rh", "Rh", "Rh", "Rh", "Rh", "Rh", "Rh", "Rh", "Rh", "Rh", "Rh", "Rh", "Rh", "Rh", "Rh", "Rh", "Rh", "Rh", "Rh", "Rh", "Rh", "Rh", "Rh", "Rh", "Rh", "Rh", "Rh", "Rh", "Rh", "Rh", "Rh", "Rh", "Rh", "Rh", "Rh", "Rh", "Rh", "Rh", "Rh", "Rh"], "positions_angstrom": [[-1.129, 3.951, 5.5], [-6.842, 3.951, 5.5], [-1.13, 0.073, 5.5], [-6.843, 0.073, 5.5], [-3.128, 6.045, 6.09], [-8.841, 6.045, 6.09], [-5.686, 2.012, 6.402], [-11.399, 2.012, 6.402], [-2.732, 8.012, 6.592], [-8.445, 8.012, 6.592], [-2.731, 4.078, 6.592], [-8.444, 4.078, 6.592], [-0.01, 6.045, 6.175], [-5.724, 6.045, 6.175], [-3.112, 2.013, 6.692], [-8.826, 2.013, 6.692], [-4.515, 4.247, 7.628], [-10.228, 4.247, 7.628], [-4.516, 7.845, 7.628], [-10.229, 7.845, 7.628], [-1.723, 4.28, 8.316], [-7.436, 4.28, 8.316], [-1.723, 7.815, 8.317], [-7.436, 7.815, 8.317], [-0.108, 2.014, 8.949], [-5.821, 2.014, 8.949], [-3.033, 6.046, 9.419], [-8.746, 6.046, 9.419], [-5.695, 0.004, 9.339], [-11.408, 0.004, 9.339], [-5.695, 4.025, 9.338], [-11.408, 4.025, 9.338], [-2.725, 2.015, 9.396], [-8.438, 2.015, 9.396], [-5.586, 6.048, 9.71], [-11.299, 6.048, 9.71], [-4.097, 3.747, 10.606], [-9.81, 3.747, 10.606], [-4.097, 0.286, 10.606], [-9.81, 0.286, 10.606], [-1.189, 3.794, 11.045], [-6.904, 3.783, 11.038], [-1.195, 0.228, 11.031], [-6.903, 0.24, 11.05], [-2.777, 6.048, 11.954], [-8.484, 6.045, 11.908], [-5.56, 2.017, 12.186], [-11.252, 1.991, 12.118], [-2.834, 0.007, 12.228], [-8.549, -0.003, 12.237], [-2.844, 4.021, 12.23], [-8.54, 4.037, 12.235], [-0.117, 6.034, 12.212], [-5.821, 6.043, 12.224], [-2.934, 2.014, 12.547], [-8.624, 2.02, 12.569], [-4.455, 4.294, 13.524], [-10.121, 4.363, 13.619], [-4.447, 7.802, 13.527], [-10.19, 7.728, 13.455], [-1.594, 4.226, 13.904], [-7.276, 4.33, 13.888], [-1.583, 7.882, 13.906], [-7.267, 7.785, 13.918], [0.175, 2.03, 14.566], [-5.793, 2.017, 14.706], [-2.934, 6.053, 14.937], [-8.742, 6.086, 14.951], [-5.668, 8.083, 15.169], [-11.351, 8.139, 15.157], [-5.689, 4.017, 15.185], [-11.434, 3.983, 15.182], [-2.669, 2.0, 14.969], [-8.493, 2.1, 14.985], [-5.387, 6.041, 15.643], [-0.078, 6.068, 15.607], [-3.841, 3.726, 16.248], [-9.148, 4.093, 16.488], [-3.705, 0.174, 16.245], [-9.456, 0.132, 16.007], [-16.535, 8.481, 17.754], [-18.747, 9.664, 17.981], [-9.591, 8.198, 17.988], [-12.046, 8.767, 17.682], [-14.167, 10.06, 18.09], [-16.474, 11.18, 17.918], [-18.718, 12.316, 17.492], [-9.598, 10.898, 18.046], [-12.039, 11.433, 17.679], [-14.232, 12.724, 17.868], [-16.549, 5.819, 17.843], [-18.777, 6.98, 17.957], [-9.523, 13.551, 18.05], [-11.986, 6.066, 17.706], [-14.216, 7.367, 17.9], [-15.705, 7.149, 20.103], [-17.948, 8.315, 20.091], [-8.812, 6.797, 20.126], [-11.212, 7.525, 19.991], [-13.427, 8.737, 20.14], [-15.722, 9.841, 20.132], [-17.952, 11.02, 20.054], [-8.807, 9.485, 20.123], [-11.216, 10.192, 19.984], [-13.403, 11.463, 20.12], [-15.708, 12.574, 20.096], [-17.997, 5.595, 20.067], [-8.781, 12.159, 20.166], [-11.188, 12.905, 20.025], [-13.414, 6.042, 19.947], [-14.936, 5.869, 22.263], [-17.222, 6.945, 22.263], [-8.081, 5.331, 22.263], [-10.366, 6.407, 22.263], [-12.651, 7.482, 22.263], [-14.936, 8.558, 22.263], [-17.222, 9.633, 22.263], [-8.081, 8.02, 22.263], [-10.366, 9.096, 22.263], [-12.651, 10.171, 22.263], [-14.936, 11.247, 22.263], [-17.222, 12.322, 22.263], [-8.081, 10.709, 22.263], [-10.366, 11.784, 22.263], [-12.651, 12.86, 22.263], [-16.46, 8.379, 24.45], [-18.745, 9.454, 24.45], [-9.604, 7.841, 24.45], [-11.889, 8.916, 24.45], [-14.174, 9.992, 24.45], [-16.46, 11.068, 24.45], [-18.745, 12.143, 24.45], [-9.604, 10.53, 24.45], [-11.889, 11.605, 24.45], [-14.174, 12.681, 24.45], [-16.46, 5.69, 24.45], [-18.745, 6.766, 24.45], [-9.604, 13.218, 24.45], [-11.889, 6.228, 24.45], [-14.174, 7.303, 24.45]]}, "structure_relaxed_by_DFT": {"cell_angstrom": [[0.0, 8.066, 0.0], [-11.426, 0.0, 0.0], [0.0, 0.0, 29.95]], "elements": ["O", "O", "O", "O", "O", "O", "Sr", "Sr", "Sn", "Sn", "Sn", "Sn", "Sr", "Sr", "O", "O", "O", "O", "O", "O", "O", "O", "O", "O", "O", "O", "Sr", "Sr", "Sn", "Sn", "Sn", "Sn", "Sr", "Sr", "O", "O", "O", "O", "O", "O", "O", "O", "O", "O", "O", "O", "Sr", "Sr", "Sn", "Sn", "Sn", "Sn", "Sr", "Sr", "O", "O", "O", "O", "O", "O", "O", "O", "O", "O", "O", "O", "Sr", "Sr", "Sn", "Sn", "Sn", "Sn", "Sr", "Sr", "O", "O", "O", "O", "O", "O", "Rh", "Rh", "Rh", "Rh", "Rh", "Rh", "Rh", "Rh", "Rh", "Rh", "Rh", "Rh", "Rh", "Rh", "Rh", "Rh", "Rh", "Rh", "Rh", "Rh", "Rh", "Rh", "Rh", "Rh", "Rh", "Rh", "Rh", "Rh", "Rh", "Rh", "Rh", "Rh", "Rh", "Rh", "Rh", "Rh", "Rh", "Rh", "Rh", "Rh", "Rh", "Rh", "Rh", "Rh", "Rh", "Rh", "Rh", "Rh", "Rh", "Rh", "Rh", "Rh", "Rh", "Rh", "Rh", "Rh", "Rh", "Rh", "Rh", "Rh"], "positions_angstrom": [[-1.129, 3.951, 5.5], [-6.842, 3.951, 5.5], [-1.13, 0.073, 5.5], [-6.843, 0.073, 5.5], [-3.128, 6.045, 6.09], [-8.841, 6.045, 6.09], [-5.686, 2.012, 6.402], [-11.399, 2.012, 6.402], [-2.732, 8.012, 6.592], [-8.445, 8.012, 6.592], [-2.731, 4.078, 6.592], [-8.444, 4.078, 6.592], [-0.01, 6.045, 6.175], [-5.724, 6.045, 6.175], [-3.112, 2.013, 6.692], [-8.826, 2.013, 6.692], [-4.515, 4.247, 7.628], [-10.228, 4.247, 7.628], [-4.516, 7.845, 7.628], [-10.229, 7.845, 7.628], [-1.723, 4.28, 8.316], [-7.436, 4.28, 8.316], [-1.723, 7.815, 8.317], [-7.436, 7.815, 8.317], [-0.108, 2.014, 8.949], [-5.821, 2.014, 8.949], [-3.033, 6.046, 9.419], [-8.746, 6.046, 9.419], [-5.695, 0.004, 9.339], [-11.408, 0.004, 9.339], [-5.695, 4.025, 9.338], [-11.408, 4.025, 9.338], [-2.725, 2.015, 9.396], [-8.438, 2.015, 9.396], [-5.586, 6.048, 9.71], [-11.299, 6.048, 9.71], [-4.097, 3.747, 10.606], [-9.81, 3.747, 10.606], [-4.097, 0.286, 10.606], [-9.81, 0.286, 10.606], [-1.196, 3.788, 11.012], [-6.913, 3.772, 11.002], [-1.203, 0.235, 11.0], [-6.911, 0.249, 11.016], [-2.769, 6.047, 11.92], [-8.462, 6.043, 11.881], [-5.558, 2.019, 12.192], [-11.256, 1.99, 12.141], [-2.825, 0.003, 12.221], [-8.542, -0.006, 12.225], [-2.833, 4.025, 12.224], [-8.535, 4.037, 12.228], [-0.116, 6.038, 12.256], [-5.806, 6.038, 12.26], [-2.915, 2.014, 12.49], [-8.607, 2.02, 12.523], [-4.424, 4.277, 13.507], [-10.111, 4.363, 13.573], [-4.424, 7.807, 13.499], [-10.177, 7.747, 13.413], [-1.57, 4.223, 13.863], [-7.238, 4.314, 13.825], [-1.564, 7.894, 13.863], [-7.242, 7.79, 13.865], [0.22, 2.04, 14.549], [-5.721, 2.008, 14.661], [-2.903, 6.057, 14.941], [-8.717, 6.074, 14.905], [-5.651, 8.082, 15.166], [-11.34, 8.159, 15.18], [-5.683, 4.002, 15.187], [-11.412, 3.98, 15.197], [-2.684, 2.003, 14.908], [-8.462, 2.056, 14.947], [-5.362, 6.036, 15.554], [-0.068, 6.086, 15.541], [-3.791, 3.723, 16.245], [-9.117, 4.045, 16.372], [-3.681, 0.194, 16.223], [-9.422, 0.092, 15.936], [-16.534, 8.437, 17.752], [-18.753, 9.601, 17.916], [-9.573, 8.097, 17.912], [-11.987, 8.87, 17.698], [-14.137, 10.125, 18.003], [-16.454, 11.171, 17.869], [-18.718, 12.237, 17.442], [-9.577, 10.807, 17.928], [-11.996, 11.553, 17.711], [-14.224, 12.791, 17.842], [-16.567, 5.783, 17.781], [-18.763, 6.943, 17.901], [-9.509, 13.446, 17.953], [-11.947, 6.161, 17.7], [-14.178, 7.44, 17.863], [-15.707, 7.155, 20.043], [-17.964, 8.291, 20.042], [-8.849, 6.695, 20.049], [-11.171, 7.666, 19.985], [-13.422, 8.798, 20.073], [-15.732, 9.839, 20.052], [-17.968, 11.004, 19.992], [-8.835, 9.4, 20.047], [-11.17, 10.338, 19.982], [-13.398, 11.512, 20.071], [-15.711, 12.57, 20.044], [-18.008, 5.572, 20.015], [-8.816, 12.074, 20.107], [-11.147, 13.052, 20.006], [-13.406, 6.104, 19.938], [-14.96, 5.859, 22.195], [-17.245, 6.934, 22.195], [-8.104, 5.321, 22.195], [-10.39, 6.396, 22.195], [-12.675, 7.472, 22.195], [-14.96, 8.547, 22.195], [-17.245, 9.623, 22.195], [-8.104, 8.01, 22.195], [-10.39, 9.085, 22.195], [-12.675, 10.161, 22.195], [-14.96, 11.236, 22.195], [-17.245, 12.312, 22.195], [-8.104, 10.698, 22.195], [-10.39, 11.774, 22.195], [-12.675, 12.849, 22.195], [-16.484, 8.368, 24.382], [-18.769, 9.444, 24.382], [-9.628, 7.83, 24.382], [-11.913, 8.906, 24.382], [-14.198, 9.982, 24.382], [-16.484, 11.057, 24.382], [-18.769, 12.132, 24.382], [-9.628, 10.519, 24.382], [-11.913, 11.595, 24.382], [-14.198, 12.67, 24.382], [-16.484, 5.68, 24.382], [-18.769, 6.755, 24.382], [-9.628, 13.208, 24.382], [-11.913, 6.217, 24.382], [-14.198, 7.293, 24.382]]}, "notes_on_the_results": {"warnings": ["This interface has reacted: the film has pulled 1 O out of place, breaking each one's shortest bond to the ceramic. So these works are not those of an intact interface.", "The ceramic's highest atom, from which the height is taken, is one O that stands 0.27 Å higher than the top of the bare face. It needn't have risen alone."]}, "run_times": ["search of a film's placings with PET-MAD (140 atoms): 162 s on 16 vCPUs (AMD EPYC).", "r²SCAN+rVV10 relaxation of a slab, 5 runs (60 to 140 atoms): 32 to 439 s each on 16 vCPUs (AMD EPYC, Intel Xeon).", "r²SCAN+rVV10 levels of a slab (140 atoms): 72 s on 16 vCPUs (AMD EPYC)."]}